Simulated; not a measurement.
{"formula": "FrRbTe4", "space_group": "P4/mmm", "property": "band gap", "method": {"name": "HSE06, without phonons or spin–orbit coupling, but for the values that name the coupling", "program": "dft", "known_error": "In our tests HSE06 closed several narrow gaps, of up to 0.3 eV, and an optical one of 0.75 eV. A zero can also be false where the real crystal has a lower symmetry."}, "notes": ["The calculation keeps the crystal's symmetry, so it could miss a gap that needs orbitals or charges to order, or atoms to pair.", "The remaining notes are on the crystal's structure and ground state.", "Nearly all the compounds of Fr from which the hull is built are copies of like elements' compounds, so a missing competing phase is likelier than usual."], "structure": {"cell": {"a": 4.494, "c": 12.341}, "sites": [["Fr", "1a", 0, 0, 0], ["Rb", "1d", 0.5, 0.5, 0.5], ["Te", "4i", 0, 0.5, 0.2611]], "relaxed_in": "r²SCAN+rVV10", "starting_structure": "a guess, made by putting other elements into another crystal's structure, with its cell estimated from like compounds, by learned potentials and a fit to DFT's volumes"}, "values": {"band_gap_eV": 0.0, "band_gap_with_spin_orbit_eV": 0.0}, "ground_state": {"method": "r²SCAN+rVV10", "program": "dft", "energy_above_hull_meV_per_atom": 68, "band_gap_eV": 0.0, "band_gap_with_spin_orbit_eV": 0.0, "magnetic_order": "none"}, "notes_on_the_results": {"notes": ["When HSE06 is made self-consistent with spin–orbit coupling, there is still no gap."]}, "run_times": {"this_property": ["HSE06 single point with band energies (6 atoms, 72 k-points, bands at 12 k-points): 11 s on 16 vCPUs (AMD EPYC).", "r²SCAN+SOC single point with band energies (6 atoms, 128 k-points, with a search for the band edges over many further k-points): 3.5 min on 16 vCPUs (Intel Xeon).", "HSE06+SOC single point with band energies (6 atoms, 72 k-points, bands at 3 k-points): 84 min on 32 vCPUs (Intel Xeon).", "r²SCAN single point, 2 runs (6 atoms): 18 s (36 k-points) and 24 s (384 k-points) on 4 vCPUs (Intel Xeon).", "r²SCAN single point with band energies (6 atoms, 196 k-points, bands at 111 k-points): 70 s on 4 vCPUs (Intel Xeon).", "Together these used 46 vCPU-hours."]}}